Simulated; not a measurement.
{"formula": "KLiRhF6", "space_group": "P312", "property": "band gap", "method": {"name": "HSE06, without phonons or spin–orbit coupling", "program": "dft", "known_error": "In our one test on a magnet of a 4d or 5d metal HSE06's gap was about 2 eV wider than the measured one, and in 44 magnetic insulators of 3d metals it missed by 0.7 eV on average."}, "notes": ["An atomic sphere holds only a third to three quarters of a 4d or 5d ion's spin.", "The remaining notes are on the crystal's structure and ground state.", "r²SCAN can choose the wrong magnetic order, or give one to a crystal that really has none."], "caution": "Some of these results are doubtful; see the notes after them.", "structure": {"cell": {"a": 5.194, "c": 5.827}, "sites": [["K", "1a", 0, 0, 0], ["Li", "1d", "1/3", "2/3", 0.5], ["Rh", "1f", "2/3", "1/3", 0.5], ["F", "6l", 0.3697, 0.0187, 0.3156]], "relaxed_in": "r²SCAN", "starting_structure": "a calculated one from the Alexandria database"}, "values": {"band_gap_eV": 2.27, "gap_type": "direct", "valence_top_at": "M", "conduction_bottom_at": "M", "least_direct_gap_eV": 2.27, "sizes_of_the_largest_moments_within_atomic_spheres_μB": {"Rh": 0.63}}, "ground_state": {"method": "r²SCAN", "program": "dft", "energy_above_hull_meV_per_atom": 24, "band_gap_eV": 0.38, "magnetic_order": "ferromagnetic", "kind_of_order_is_decided_in_this_method": false}, "notes_on_the_results": {"notes": ["Both edges belong to the minority spin.", "HSE06's state is the lower of two that were found with the d or f orbitals filled differently, by 62 meV per atom.", "The remaining notes are on the crystal's structure and ground state.", "The magnetic order is undecided, since the lowest states are too close to rank with confidence.", "The ground state leaves out spin–orbit coupling, which is strong on Rh, and can change or remove the moments, and with them the order and any gap."]}, "run_times": {"this_property": ["HSE06 single point with band energies (9 atoms, 4×4×4 k-mesh, bands at 1 k-point, spin-polarised): 45 s on 16 vCPUs (Intel Xeon).", "PBEsol+U single point, 2 runs (9 atoms, 3×3×3 k-mesh, spin-polarised): 7 to 10 s each on 4 vCPUs (Intel Xeon).", "PBEsol+U search for the lowest filling of the orbitals (9 atoms, 3×3×3 k-mesh, spin-polarised, light settings): 63 s on 4 vCPUs (Intel Xeon).", "HSE06 single point with band energies (9 atoms, 4×4×4 k-mesh, bands at 1 k-point, spin-polarised): 49 s on 16 vCPUs (Intel Xeon).", "Together these used 30 vCPU-minutes."]}}